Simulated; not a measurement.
{"property": "capture of carriers at a defect's level", "host": "diamond", "formula": "C", "space_group": "Fd-3m", "defect": "As on a site of C next to As on a site of C", "symbol": "As_C–As_C", "level": "(+1/0)", "method": "Every value is calculated by DFT, and not measured, in our plane-wave PAW DFT code. Each is under its method's name: the screened hybrid HSE06; DD-r²SCAN, which is r²SCAN with a share of 1/ε∞ = 0.173 of unscreened exact exchange; the middle-range hybrid HISS; or plain r²SCAN, whose gap is too narrow. The cell has 216 sites, on r²SCAN's lattice, with a shifted 2×2×2 k-mesh and smooth cutoffs centred on 390 eV (HSE06, DD-r²SCAN, HISS and r²SCAN). Each charge's start came from a search of many sites, shapes and spins in r²SCAN and HSE06, on an earlier build. HSE06 relaxed those starts. To find two states that a downhill path joins, one charge's structure is then given the other charge and relaxed. Each method relaxed both states at those spins, and followed each along the line through the minima, with closed shells kept unpolarised. Lower electronic states were searched for at both minima's structures, and not at the other points. The points take a looser SCF tolerance than the default, which moved a test's energy by under 0.2 meV. Where the carrier leaves its orbital on the defect, the difference of the two curves is extended as a straight line. Levels have Kumagai and Oba's correction (Phys. Rev. B 89, 195205), and count from that method's own band edges. Cross-sections follow Alkauskas, Yan and Van de Walle (Phys. Rev. B 90, 075202), on each method's anharmonic curves. All take HSE06's electron–phonon coupling with the bands within 26 meV of the edge, uncorrected for the cell's charge, and a point charge's Sommerfeld factor at HSE06's harmonic mean mass. That analysis is by our own code. There is no spin–orbit coupling, dispersion term, vibrational entropy or narrowing of the gap by vibrations.", "lab_check": {"result": "This kind missed most of the marks that were set before it was compared with measurements. Only its levels passed. The figures are HSE06's, mostly for Si, Ge and GaN, and no gate oxide or silicon nitride was checked.", "levels": "Passed in HSE06 and DD-r²SCAN, and missed in the other two. 55 of 57 were found, and missed by 0.13 eV on average (10% of the gap), and by up to 0.67. DD-r²SCAN's missed by 0.13, HISS's by 0.18 and r²SCAN's by 0.28. Differences within a host missed by 0.14 eV, which is 90% of their mean size, though those over 0.2 eV had the right sign in 93% of pairs. The only three in oxides (Ga₂O₃ and ZnO) were all about 0.4 eV too shallow (34 to 71% of their depth). HSE06's gaps of GaN and AlN are 8% too narrow, and the other hybrids' 5 to 16% too wide. Oxides' gaps may be further off.", "relaxation_energies": "Missed. 20 were too large by 0.17 eV on average (53% of the measured mean), as an offset and not a factor, and the other hybrids' were larger still. In GaN about 0.07 eV of that comes from how the measured ones are defined. Changes within a host were good to 28%, and those over 0.1 eV had the right sign in 96% of pairs. Ten phonon energies were 37% too low, largely as they leave out the ions beyond the cell.", "light": "Missed. All 16 energies were too low, by 0.45 eV on average (17%; DD-r²SCAN's missed by 12% and HISS's by 11%) and by up to 1.3 in ZnO, though changes over 0.2 eV within a host all had the right sign. Ten widths in GaN were within 11% on average, but their order was unreliable.", "cross_sections": "Missed badly. 30 of 44 got a value. The 16 that release under three times their relaxation energy were off by a median factor of 10, and by up to 10⁵. The other 14 were off by a median factor of about 6,000, and by up to 10¹⁰ or more, nearly all too low, as were all 7 at attractive centres.", "barriers": "Missed. The cross-sections' own had a value for only 11, which missed by 0.02 eV on average, or as much as their size. Of the 16 classical barriers on the curves, 8 were under 0.1 eV, and the rest were 0.12 to 2.3 eV. So a high barrier or a small cross-section here doesn't show that the real capture is slow."}, "known_error": "A random sample, of 69 levels of 25 defects, was repeated in HSE06 in a cell about twice as large, at one k-point. In gaps over 2 eV the levels moved by 0.3% of the gap on average, the relaxation energies by 1.5% of their mean and the barriers by 5% of theirs. In narrower gaps those were 1.3%, 7% and 27%, the last mostly in a few cases. Cross-sections typically moved under twofold, but at worst by over 10⁵ (in Ge). By the later, fuller set of those repeats, about one in nine distances between the minima, and one in seven Huang–Rhys factors, moved by 10% or more. Searching 26 crossings in all coordinates changed their barriers by about 20% of their mean, and lowered 5 by over 0.1 eV. In a small cell, VASP's HSE06 repeated 172 sums of the two relaxation energies to 0.3% of their mean in the wider gaps, and to 0.5% in the narrower. In one more it ended in another electronic state, and was 55% higher. A barrier that rests on an extended curve is rough. Searching 61 defects again, with three times the random moves, found a lower state at 7 of their 183 stable charges (4%).", "definitions": "Q is the mass-weighted distance along the straight line from the higher charge's minimum (x = 0) to the lower's (x = 1). A charge's relaxation energy is its energy at the other's structure above its own minimum. Its phonon energy is from the cell's curvature along Q about that minimum, and its Huang–Rhys factor counts the phonons in its relaxation. A barrier on the curves is the least classical energy at which the two states meet, with the carrier at its band's edge. Tunnelling or a crossing off the line can make a real activation energy far lower, and a repulsive centre's field adds to it. Marcus's is (released − λ)²/4λ, for the mean relaxation energy λ, where the two are within twofold. A capture is inverted if it releases more than the final charge's relaxation energy. Light's energies are vertical ones, between the level and that band's edge. They're given where they lie in the gap and both charges keep the carrier on the defect, and don't show that it glows. A width is at half height, for a Gaussian. It takes one vibration along the line for all those in the cell, and so is narrower than they would give wherever soft and stiff ones both take part. A cross-section is for direct capture by many phonons alone, into one final structure, and is the coefficient over √(3kT/m), with the density-of-states mass. It leaves out capture through excited or hydrogen-like states, other vibrations, Auger capture and light, so a real one can be far larger. The carrier is taken to be in its band, though many oxides trap holes by themselves. A host's atom between the sites, with an empty site beside it, has sometimes just swung aside by about 1 Å, with its bonds whole. A small v is a vacancy.", "notes_with_values_in_HSE06_unless_they_name_another_method": ["Some of these results are doubtful; see the notes after them."], "band_gap_eV": {"HSE06": 5.29, "DD-r²SCAN": 5.59, "HISS": 6.02, "r²SCAN": 4.36}, "level_above_valence_band_eV": {"HSE06": 4.45, "DD-r²SCAN": 4.67, "HISS": 5.12, "r²SCAN": 3.79}, "distance_between_the_minima_u½Å": {"HSE06": 1.16, "DD-r²SCAN": 1.14, "HISS": 1.2, "r²SCAN": 1.07}, "longest_move_of_an_atom_Å": {"HSE06": 0.1, "DD-r²SCAN": 0.1, "HISS": 0.1, "r²SCAN": 0.09}, "states": [{"charge": 1, "net_spin_μB": 1, "structure_in_HSE06": "One As lies on a 4-fold site of C, with 3 C at 1.76 Å and 1 As at 2.09 Å. One As lies 0.44 Å from a 4-fold site of C, with 6 C at 1.77 to 2.28 Å and 1 As at 2.09 Å. Those two atoms are 2.09 Å apart.", "relaxation_energy_eV": {"HSE06": 0.27, "DD-r²SCAN": 0.28, "HISS": 0.32, "r²SCAN": 0.22}, "phonon_energy_meV": {"HSE06": 40, "DD-r²SCAN": 41, "HISS": 42, "r²SCAN": 39}, "Huang_Rhys_factor": {"HSE06": 6.8, "DD-r²SCAN": 6.7, "HISS": 7.5, "r²SCAN": 5.7}}, {"charge": 0, "net_spin_μB": 0, "structure_in_HSE06": "One As lies on a 4-fold site of C, with 3 C at 1.77 Å and 1 As at 2.12 Å. One As lies 0.55 Å from a 4-fold site of C, with 6 C at 1.80 to 2.20 Å and 1 As at 2.12 Å. Those two atoms are 2.12 Å apart.", "relaxation_energy_eV": {"HSE06": 0.26, "DD-r²SCAN": 0.26, "HISS": 0.3, "r²SCAN": 0.19}, "phonon_energy_meV": {"HSE06": 42, "DD-r²SCAN": 43, "HISS": 44, "r²SCAN": 40}, "Huang_Rhys_factor": {"HSE06": 6.0, "DD-r²SCAN": 5.9, "HISS": 6.8, "r²SCAN": 4.8}}], "electron_capture": {"reaction": "As_C–As_C(+1) + e⁻ → As_C–As_C(0)", "centre": "attractive", "energy_released_eV": {"HSE06": 0.85, "DD-r²SCAN": 0.92, "HISS": 0.9, "r²SCAN": 0.57}, "barrier_rests_on_an_extended_curve_in": "HSE06, DD-r²SCAN and HISS", "barrier_on_the_curves_eV": {"HSE06": "0.4 to 0.6, by where the extension begins", "DD-r²SCAN": "0.5 to 0.8, by where the extension begins", "HISS": "0.3 to 0.5, by where the extension begins", "r²SCAN": "not found, as too few points count"}, "Marcus's_barrier_eV": {"HSE06": 0.32, "DD-r²SCAN": 0.4, "HISS": 0.28, "r²SCAN": 0.16}, "emitted_light_eV": {"HSE06": 0.59, "DD-r²SCAN": 0.66, "HISS": 0.6, "r²SCAN": 0.38}, "its_width_at_0_K_eV": {"HSE06": 0.22, "DD-r²SCAN": 0.22, "HISS": 0.25, "r²SCAN": 0.18}, "absorbed_light_that_frees_the_carrier_eV": {"HSE06": 1.12, "DD-r²SCAN": 1.2, "HISS": 1.22, "r²SCAN": 0.79}, "no_cross_section": "The curves give none."}, "hole_capture": {"reaction": "As_C–As_C(0) + h⁺ → As_C–As_C(+1)", "centre": "neutral", "energy_released_eV": {"HSE06": 4.45, "DD-r²SCAN": 4.67, "HISS": 5.12, "r²SCAN": 3.79}, "barrier_on_the_curves_eV": {"HSE06": "over 2.5", "DD-r²SCAN": "over 2.5", "HISS": "over 2.5", "r²SCAN": "over 2.5"}, "Marcus's_barrier_eV": {"HSE06": "over 2.5", "DD-r²SCAN": "over 2.5", "HISS": "over 2.5", "r²SCAN": "over 2.5"}, "emitted_light_eV": {"HSE06": 4.17, "DD-r²SCAN": 4.39, "HISS": 4.8, "r²SCAN": 3.57}, "its_width_at_0_K_eV": {"HSE06": 0.25, "DD-r²SCAN": 0.26, "HISS": 0.28, "r²SCAN": 0.23}, "absorbed_light_that_frees_the_carrier_eV": {"HSE06": 4.7, "DD-r²SCAN": 4.92, "HISS": 5.42, "r²SCAN": 3.98}, "doubts_on_the_cross_section": "In HSE06 the capture releases over three times its relaxation energy, where one vibration gives far too little, and other routes usually take over.", "direct_multiphonon_cross_section_at_300_K_cm²": {"HSE06": "under 1e-24", "DD-r²SCAN": "under 1e-24", "HISS": "under 1e-24", "r²SCAN": "under 1e-24"}, "in_HSE06": {"coupling_eV_per_u½Å": 0.033, "coupling_taken_at": "As_C–As_C(+1)", "Sommerfeld_factor_at_300_K": 1.0}}, "agreement_between_methods": {"the_level_lies": {"in the gap's upper half": "HSE06, DD-r²SCAN, HISS and r²SCAN"}, "the_electron's_capture_is": {"inverted": "HSE06, DD-r²SCAN, HISS and r²SCAN"}, "the_hole's_capture_is": {"inverted": "HSE06, DD-r²SCAN, HISS and r²SCAN"}, "range_of_λ_among_the_hybrids_as_percent_of_its_mean": 16}, "atoms_in_HSE06": {"orbital_that_takes_the_carrier": "By Löwdin's projections at x = 0.5 and one k-point, which can make like atoms differ, it has 28% on As2 (mostly p), 8% on C5 (mostly p), 8% on C4 (mostly p) and 8% on C6 (mostly p), and 10% on the half of the atoms that is furthest from the defect.", "bonds_and_near_distances_that_change_most_Å_from_+1_to_0": ["C8–As2 2.277 → 2.201", "C7–As2 2.277 → 2.201", "C9–As2 2.277 → 2.201", "C5–As2 1.772 → 1.805", "C4–As2 1.772 → 1.805", "C6–As2 1.772 → 1.804"], "columns": "atom | place at x = 0, in Å from the defect's middle | move to x = 1, in Å | moments at x = 0 and 1, in μB", "nearest_atoms": ["As1 | 0.60 -0.60 0.60 | -0.04 0.04 -0.04 | 0.02 0.00", "As2 | -0.60 0.60 -0.60 | -0.06 0.06 -0.06 | 0.26 0.00", "C1 | 1.58 -1.58 -0.49 | -0.01 0.01 0.01 | 0.00 0.00", "C2 | -0.49 -1.58 1.58 | 0.01 0.01 -0.01 | 0.00 0.00", "C3 | 1.58 0.49 1.58 | -0.01 -0.01 -0.01 | 0.00 0.00", "C4 | -1.41 -0.75 -1.41 | 0.00 -0.04 0.00 | 0.08 0.00", "C5 | -1.41 1.41 0.75 | 0.00 0.00 0.04 | 0.08 0.00", "C6 | 0.75 1.41 -1.41 | 0.04 0.00 0.00 | 0.08 0.00", "C7 | -2.20 2.20 -0.31 | 0.01 -0.01 0.01 | 0.03 0.00", "C8 | -2.20 0.31 -2.20 | 0.01 -0.01 0.01 | 0.03 0.00", "C9 | -0.31 2.20 -2.20 | 0.01 -0.01 0.01 | 0.03 0.00"]}, "curves_in_HSE06": {"columns": "x | Q in u½Å | the cell's energy in eV above its own minimum, of As_C–As_C(+1) | of As_C–As_C(0). Brackets mark a point that the curve leaves out, as one charge's electrons are changing their state there or before it, and a dash one that wasn't obtained.", "points": ["-5.82 | -6.75 | (3.449) | –", "-2.83 | -3.28 | (0.636) | –", "-1.59 | -1.85 | 0.548 | (1.188)", "-0.73 | -0.84 | 0.129 | 0.678", "0.00 | 0.00 | 0.000 | 0.256", "0.25 | 0.29 | 0.016 | 0.149", "0.50 | 0.58 | 0.067 | 0.068", "0.75 | 0.87 | 0.152 | 0.018", "1.00 | 1.16 | 0.274 | 0.000", "1.71 | 1.98 | 0.824 | 0.154", "2.39 | 2.77 | 1.635 | 0.613", "3.08 | 3.56 | 2.737 | 1.405", "3.80 | 4.40 | 4.196 | 2.597"]}, "host_crystal": {"primitive_cell_Å": ["0.0000 1.7799 -1.7799", "-1.7799 -1.7799 0.0000", "0.0000 1.7799 1.7799"], "supercell_matrix": [[-3, 0, 3], [-3, 0, -3], [-3, -6, -3]], "nearest_image_Å": 10.7, "means_over_directions_in_r²SCAN": {"optical_permittivity": 5.78, "static_permittivity": 5.78}, "masses_of_one_band_and_valley_in_HSE06": {"electron": {"density_of_states": 0.48, "harmonic_mean": 0.37}, "hole": {"density_of_states": 0.61, "harmonic_mean": 0.33}}}, "notes_on_the_results": {"notes_with_values_in_HSE06_unless_they_name_another_method": ["As_C–As_C(+1) is never the lowest charge if another defect of the same atoms counts at 0 (a negative U), by at least 0.50 eV: +2 and 0 are equal at 3.01 eV from the valence band's edge.", "This As_C–As_C(0) lies 1.94 eV above the lowest that was found at that charge, which is no longer the defect as it's named. The level between the two charges' lowest states is at 2.51 eV from the valence band's edge.", "In the search for starts this pair at +1 lay above its separated parts at every Fermi level, so there it isn't bound, and would last only while they can't move."]}, "run_times": ["HSE06 relaxation and search for lower electronic states in our DFT code, 4 runs (216 atoms): 23 to 32 s each on one H100.", "HSE06 in our DFT code: both charges' relaxations, the points of both curves, and the searches for lower electronic states (216 atoms): 185 s on one H100.", "HSE06 relaxation of the perfect supercell, and band edges in the primitive cell, in our DFT code (216 atoms): 9 s on one H200.", "HSE06 electron–phonon couplings with the band edges in our DFT code (216 atoms): 105 s on one H100.", "DD-r²SCAN in our DFT code: both charges' relaxations, the points of both curves, and the searches for lower electronic states (216 atoms): 239 s on one H100.", "DD-r²SCAN relaxation of the perfect supercell, and band edges in the primitive cell, in our DFT code (216 atoms): 15 s on one H200.", "HISS in our DFT code: both charges' relaxations, the points of both curves, and the searches for lower electronic states (216 atoms): 214 s on one H100.", "HISS relaxation of the perfect supercell, and band edges in the primitive cell, in our DFT code (216 atoms): 27 s on one H200.", "r²SCAN in our DFT code: both charges' relaxations, the points of both curves, and the searches for lower electronic states (216 atoms): 1,201 s on 32 vCPUs (AMD EPYC 9755).", "r²SCAN relaxation of the perfect supercell, and band edges in the primitive cell, in our DFT code (216 atoms): 27 s on 32 vCPUs (Intel Xeon)."]}